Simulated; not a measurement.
{"formula": "Fe2NiB", "space_group": "I-4", "property": "electric field gradients and quadrupole couplings", "method": {"name": "r²SCAN", "program": "our DFT code", "known_error": "In our tests on 74 crystals, none a known magnet or with a U, 83 quadrupole couplings lay typically 10% from the measured ones, but small ones can be far off, and in four salts with nearly degenerate d orbitals Fe's Mössbauer splittings were mostly 1.6 to 3 times too large."}, "notes": ["The gradients are for atoms at rest. Vzz is the tensor's principal value of largest size. A coupling is the size of eQVzz/h, for the isotope's tabulated quadrupole moment Q (Stone, IAEA, INDC(NDS)-0833, 2021). A site's number counts its element's sites in the structure's order.", "The gradient at Ni is less sure than the known error says. In our repeats of gradients over 0.3 × 10²¹ V/m² that passed our other checks, our DFT code's and VASP's sizes differed by over a quarter at 17 of 48 sites of Ni and 12 of 44 of Ir, against 4% of all others.", "The gradients are those of the magnetic state, whose order, uneven filling of the orbitals or slight distortion can give a site a gradient or an asymmetry that the structure's symmetry forbids. Where it makes a site's atoms differ, the largest is given. An NQR line leaves out the hyperfine field of that order, which would split it.", "The remaining notes are on the crystal's structure and ground state.", "r²SCAN puts the magnetic metals Cr, Fe and Co too low in energy beside many of their compounds, so one that has been made can seem unstable, most of all where that element is among its competing phases.", "r²SCAN can give a metal moments that are too large, or that the real one lacks, and can choose the wrong order."], "caution": "Some of these results are doubtful; see the notes after them.", "values": {"sites": {"Fe1": {"Vzz_1e21_V_per_m2": 2.9, "asymmetry": 0.75}, "Fe2": {"Vzz_1e21_V_per_m2": 1.55, "asymmetry": 0.27}, "Ni": {"Vzz_1e21_V_per_m2": -1.89, "asymmetry": 0.46, "isotope": "61Ni", "quadrupole_coupling_size_MHz": 7.39, "highest_NQR_line_MHz": 3.82}, "B": {"Vzz_1e21_V_per_m2": 0.38, "asymmetry": 0.48, "Vzz_axis": "towards a neighbouring Ni", "isotope": "11B", "quadrupole_coupling_size_MHz": 0.377, "highest_NQR_line_MHz": 0.196}}}, "structure": {"cell": {"a": 8.542, "c": 4.234}, "sites": [["Fe", "8g", 0.0393, 0.1345, 0.2333], ["Fe", "8g", 0.0796, 0.6157, -0.0033], ["Ni", "8g", 0.1687, 0.7198, 0.4965], ["B", "8g", 0.0524, 0.2065, 0.7363]], "relaxed_in": "r²SCAN", "starting_structure": "a calculated one from the Materials Project"}, "ground_state": {"method": "r²SCAN", "program": "our DFT code", "energy_above_hull_meV_per_atom": 61, "magnetic_order": "ferromagnetic"}, "notes_on_the_results": {"notes": ["By Löwdin's projections, B's p orbital along the axis of Vzz holds 0.98 electrons, and the two across it 1.01 each on average. These counts move charge from anions to cations, so they compare only between sites with like neighbours, and to about 0.03 electron. In our tests an imbalance of under 0.2 electron followed the gradient poorly.", "At Fe1, Fe2 and Ni, a coarser mesh of k-points may change the gradient by up to a quarter, or by 0.04 × 10²¹ V/m² where it is small."]}, "run_times": {"this_property": ["Our DFT code, r²SCAN single point with electric field gradients, 2 runs (16 atoms, spin-polarised): 68 s (648 k-points) and 2.3 min (1,215 k-points) on 16 vCPUs (AMD EPYC).", "Our DFT code, r²SCAN single point (16 atoms, 648 k-points, spin-polarised): 89 s on 16 vCPUs (AMD EPYC).", "Together these used 79 vCPU-minutes."]}}